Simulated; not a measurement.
{"formula": "RhGaSb", "space_group": "F-43m", "property": "optical response and colour of a metal", "method": {"name": "r²SCAN", "program": "dft", "known_error": "In our tests on 21 metals, its reflectance near 633 nm missed the measured one by 4 percentage points in the median, but by 19 to 28 in copper, TiN and AuAl₂, and in an earlier test by 38 in VN."}, "notes": ["The spectrum is that of independent particles, without local fields or spin–orbit coupling. The free electrons' damping isn't calculated, but taken as 0.1 eV. The transitions between bands are smeared by 0.1 eV, and their lifetimes, which would smooth peaks and dips, are left out.", "A reflectance is a flat surface's at normal incidence, and the colour is that of its mirror reflection in daylight. They and ε are means over polarisations. The film is free-standing and has that mean ε, and the sunlight is AM1.5G. The sphere is far smaller than the wavelength, and a value for a range is a mean over photon energy. The dip is the lowest clear local minimum from 390 to 750 nm, and its place is only rough.", "The lowest plasmon is taken as the first energy at which ε₁ rises through zero with an ε₂ under 2, or under 5 if that zero is sharp. The strongest peak of energy loss can lie far higher. Over 8 eV ε₁ often grazes zero, so the plasmon can be many eV wide, and another zero could have counted. Its energy hasn't been tested against measurement."], "structure": {"cell": {"a": 6.127}, "sites": [["Rh", "4a", 0, 0, 0], ["Ga", "4c", 0.25, 0.25, 0.25], ["Sb", "4d", 0.75, 0.75, 0.75]], "relaxed_in": "r²SCAN", "starting_structure": "a calculated one from the Open Quantum Materials Database"}, "values": {"unscreened_plasma_energy_of_free_electrons_eV": 6.13, "lowest_plasmon_eV": 17.1, "interband_onset_eV": null, "reflectance_percent": {"450 nm": 53, "550 nm": 50, "633 nm": 48, "650 nm": 49}, "permittivity_at_633_nm": {"ε1": -0.35, "ε2": 14}, "dip_in_reflectance": {"wavelength_nm": 620, "reflectance_percent": 48}, "interband_ε2": {"0.5 eV": 21, "0.75 eV": 20, "1 eV": 19, "1.25 eV": 19, "1.5 eV": 16, "2 eV": 14, "3 eV": 10, "5 eV": 11}, "plasmonic_quality_−ε1/ε2_at_633_nm": 0.03, "colour_CIELAB": {"L*": 76, "a*": 0, "b*": -3, "C*": 3}, "sunlight_absorbed_by_an_opaque_piece_percent": 39, "daylight_through_a_10_nm_film_percent": 29, "absorption_of_a_small_sphere_in_water_um2_per_um3": {"400 to 700 nm": 19, "700 to 1350 nm": 7.0}, "mean_interband_ε2_from_800_to_2500_nm": 19}, "ground_state": {"method": "r²SCAN", "program": "dft", "energy_above_hull_meV_per_atom": 118, "magnetic_order": "none"}, "notes_on_the_results": {"notes": ["The mean ε₁ first rises through zero at 1.99 eV, but with an ε₂ of 14 that is too damped to count as a plasmon. The lowest zero that is sharp, or has little loss, is the plasmon at 17.10 eV.", "Up to 8 eV, the mean ε₂ of the transitions between bands has a local peak of 15 at 5.8 eV. It is already over 1 at 0.3 eV, the lowest energy that is looked at, so no onset is given. A clear window, in which it stays under 1 just above the plasmon, is looked for only where the plasmon lies under 5 eV.", "Between 0.5 and 5 eV, a small sphere of it in water absorbs with its most prominent peak at 3.20 eV, where its cross-section for each volume is 45 μm² per μm³ and ε is −2.1 + 7.4i. The sphere's plasmon needs ε₁ near −3.5 and a small ε₂."]}, "run_times": {"this_property": ["r²SCAN single point with independent-particle optics (3 atoms, 1,024 k-points, 46 bands, k·p interpolation between the k-points): 19 s on 4 vCPUs (AMD EPYC)."]}}